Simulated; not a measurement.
{"formula": "C20H28Cd3N2O20", "space_group": "P-1", "property": "effective masses", "method": {"name": "r²SCAN+rVV10 without spin–orbit coupling or phonons, as the bare bands' conductivity masses, averaged over each edge's carriers at 300 K", "program": "The DFT code and BoltzTraP2 26.3.1"}, "notes": ["A carrier's mass is the harmonic mean over directions.", "The distance to the next band is the least at one k-point, among the states within 0.1 eV of the edge.", "Values are capped at 50 mₑ. A heavier mass is only rough, and the interpolation's noise can make it far too light.", "Coordinates of k are in the reciprocal axes of the conventional cell.", "The remaining notes are on the crystal's structure and ground state.", "The gap in r²SCAN+rVV10 is typically 20 to 30% too narrow, by our tests."], "caution": "Some of these results are doubtful; see the notes after them.", "structure": {"cell": {"a": 7.594, "b": 8.838, "c": 11.295, "alpha": 67.97, "beta": 77.44, "gamma": 72.35}, "sites": [["N", "2i", 0.439, 0.4145, 0.7488], ["H", "2i", 0.0286, 0.7112, 0.4455], ["H", "2i", 0.0225, 0.6746, 0.7032], ["H", "2i", 0.0426, 0.9261, 0.2571], ["H", "2i", 0.0536, 0.1093, 0.1895], ["H", "2i", 0.0469, 0.134, 0.3698], ["H", "2i", 0.1406, 0.1245, 0.5542], ["H", "2i", 0.2065, 0.6055, 0.8771], ["H", "2i", 0.2687, 0.654, 0.2485], ["H", "2i", 0.3451, 0.9789, 0.4125], ["H", "2i", 0.3177, 0.2655, 0.2551], ["H", "2i", 0.2198, 0.8827, 0.532], ["H", "2i", 0.3477, 0.759, 0.3239], ["H", "2i", 0.392, 0.5408, 0.7033], ["H", "2i", 0.3855, 0.8652, 0.0761], ["Cd", "1a", 0, 0, 0], ["Cd", "2i", 0.2366, 0.3023, 0.683], ["C", "2i", 0.1031, 0.5755, 0.1206], ["C", "2i", 0.2442, 0.4462, 0.0711], ["C", "2i", 0.2809, 0.4857, 0.9381], ["C", "2i", 0.3314, 0.5082, 0.4381], ["C", "2i", 0.342, 0.2953, 0.1516], ["C", "2i", 0.3707, 0.6386, 0.3099], ["C", "2i", 0.4122, 0.3742, 0.8841], ["C", "2i", 0.4152, 0.9771, 0.8206], ["C", "2i", 0.4779, 0.1857, 0.0971], ["C", "2i", 0.4881, 0.776, 0.0361], ["O", "2i", 0.0214, 0.5292, 0.2344], ["O", "2i", 0.0508, 0.7838, 0.6817], ["O", "2i", 0.065, 0.1941, 0.6073], ["O", "2i", 0.0975, 0.9998, 0.177], ["O", "2i", 0.0762, 0.7236, 0.0445], ["O", "2i", 0.184, 0.5516, 0.5088], ["O", "2i", 0.2262, 0.9919, 0.4679], ["O", "2i", 0.2698, 0.0593, 0.8717], ["O", "2i", 0.4401, 0.3657, 0.4707], ["O", "2i", 0.4697, 0.0378, 0.7031]], "relaxed_in": "r²SCAN+rVV10", "starting_structure": "a measured one from the Crystallography Open Database"}, "values": {"electron_mass_mₑ": 6.3, "electron_masses_by_direction_mₑ": {"at 4° from [1−10]": 3.0, "at 5° from [110]": 7.4, "normal to the ab plane": "over 50"}, "electron_density_of_states_mass_mₑ": 5.8, "effective_density_of_conduction_states_at_300_K_per_cm3": 3.5e+20, "conduction_bottom_at": "zone-boundary point k = (0.5, 0, 0)", "distance_to_the_next_conduction_band_eV": 0.05, "hole_mass_mₑ": 8.9, "hole_masses_by_direction_mₑ": {"at 2° from c": 3.7, "at 12° from the normal to the ac plane": 17, "at 3° from the normal to the bc plane": "over 50"}, "hole_density_of_states_mass_mₑ": 8.3, "effective_density_of_valence_states_at_300_K_per_cm3": 6e+20, "valence_top_at": "zone-boundary point k = (0.5, 0.5, 0.5)", "distance_to_the_next_valence_band_eV": 0.06}, "ground_state": {"method": "r²SCAN+rVV10", "program": "dft", "energy_above_hull_meV_per_atom": 108, "magnetic_order": "none"}, "notes_on_the_results": {"notes": ["Electrons, whose edge lies at the zone-boundary point k = (0.5, 0, 0): 3.00 mₑ at 4° from [1−10], 7.44 at 5° from [110] and 170 normal to the ab plane, with a harmonic mean of 6.34. Their density-of-states mass, with all bands and valleys, is 5.83 mₑ. At the edge's own wavevector, the next band lies 0.25 eV higher. Among the states within 0.1 eV of the edge, that vertical distance falls to about 0.05 eV.", "Holes, whose edge lies at the zone-boundary point k = (0.5, 0.5, 0.5): 3.71 mₑ at 2° from c, 17.3 at 12° from the normal to the ac plane and 110 at 3° from the normal to the bc plane, with a harmonic mean of 8.92. Their density-of-states mass, with all bands and valleys, is 8.32 mₑ. At the edge's own wavevector, the next band lies 0.32 eV lower. Among the states within 0.1 eV of the edge, that vertical distance falls to about 0.06 eV."], "on_the_method": {"known_error": "We have no test on bands as narrow as its electrons' and holes', whose masses depend strongly on the functional, and whose real carriers often hop as small polarons."}}, "run_times": {"this_property": ["r²SCAN+rVV10 single point with band energies, 5 runs (73 atoms, 18 k-points): from 22 s (bands at 46 k-points) to 89 s (bands at 320 k-points) on 16 vCPUs (AMD EPYC), summing to 4.8 min.", "BoltzTraP2, band interpolation and Boltzmann transport (73 atoms, 5 bands, 326 irreducible k-points): 8 s on 4 vCPUs (Intel Xeon).", "Together these used 77 vCPU-minutes."]}}